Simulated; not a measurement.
{"formula": "Sn2TeS3", "space_group": "C2/m", "property": "point defect", "of": {"defect": "S on Te's site"}, "method": {"name": "DD-RSH-CAM supercell at one k-point, with the atoms held where r²SCAN+rVV10 left them after a search in PBEsol, and corrected for its size", "program": "VASP 6.6.1, with our DFT code for the band gap and the permittivities, and pydefect 0.10.1 for the correction"}, "notes": ["Charges from +2 to −2 were calculated, in a supercell of 48 atoms whose images lie 11.8 Å apart. There, at one mean-value k-point, away from Γ, VASP relaxed 17 defect structures with PBEsol, and then, with r²SCAN+rVV10, the best at each charge that the defect held. A relaxation stops, often at its first step in the second functional, once it is predicted to gain under 4 meV more in the first or 8 meV in the second, and that gain is counted. One that runs out of steps may have up to 50 meV left. The size correction (after Kumagai and Oba) uses a static permittivity of 8 to 20 by axis.", "An electron that might trap itself beside it wasn't sought. Only the nearest neighbours are listed, so longer bonds may be left out.", "The remaining notes are on the crystal's structure and ground state.", "Without spin–orbit coupling, a narrow gap in r²SCAN+rVV10 of a compound of Sb, Te, Hg or Tl can be too wide as well as too narrow."], "caution": "Some of these results are doubtful; see the notes after them.", "values": {"host_band_gap_eV": 1.23, "stable_charges": [2, 0], "further_charges_may_be_stable": true, "transition_levels": [{"charges": "+2/0", "above_valence_band_eV": 0.15, "below_conduction_band_eV": 1.08}]}, "structure": {"cell": {"a": 12.514, "b": 7.539, "c": 9.026, "beta": 133.59}, "sites": [["Sn", "4g", 0, 0.2456, 0], ["Sn", "4i", 0.2509, 0, 0.4963], ["Te", "4i", 0.4339, 0, 0.1658], ["S", "4i", 0.0287, 0, 0.8306], ["S", "8j", 0.2196, 0.2469, 0.6673]], "relaxed_in": "r²SCAN+rVV10", "starting_structure": "a calculated one from the Open Quantum Materials Database"}, "ground_state": {"method": "r²SCAN+rVV10", "program": "our DFT code", "energy_above_hull_meV_per_atom": 40, "magnetic_order": "none"}, "notes_on_the_results": {"notes": ["VASP then ran DD-RSH-CAM on two of the defect's structures and on the perfect cell, with the atoms held. Those are the states that were stable in r²SCAN or might become so, and the hybrid hasn't tested any other charge. The valence-band top is the perfect cell's highest level, moved by r²SCAN's step from its k-point to the true top, and the gap of 1.2 eV is DD-RSH-CAM's by our DFT code. These values leave out spin–orbit coupling, which hardly changes the ground state's gap. DD-RSH-CAM's share of exact exchange falls from 100% at short range to 11% at long range, which is the inverse of the crystal's electronic permittivity, and is half way between at 0.4 Å.", "As the Fermi level rises through the gap, the defect's charge goes from +2 to 0. (+2/0) lies 0.15 eV above the valence-band top and 1.08 eV below the conduction-band bottom. It takes more than one electron at once, and there the charge +1 lies at most 0.15 eV higher (which is what a free hole adds to the charge of 0), so the size of any negative U isn't known. No negative state was found to be stable in the gap.", "Counting from the valence-band top, the study from r²SCAN+rVV10's energies, in HSE06's gap of 1.1 eV, has no level in the gap.", "At a charge of 0, it has 3 Sn at 2.59 Å, where Te had 3 Sn at 2.88 Å, and lies 0.5 Å off the site. At a charge of +2, it has 3 Sn at 2.56 Å, where Te had 3 Sn at 2.88 Å, and lies 0.5 Å off the site, and 2 S atoms have moved 1.0 Å towards the defect's site, and two S have formed a bond of 2.10 Å.", "That near the valence-band top, and at so high a charge, (+2/0) may not lie in the gap at all, given the error of the correction for the cell's size.", "The remaining notes are on the crystal's structure and ground state.", "The crystal's relaxation moved far from the starting structure.", "The crystal's relaxation began in space group P-1 with 12 atoms in the primitive cell, and ended within 0.03 Å of the higher symmetry of space group C2/m."], "on_the_method": {"known_error": "This sort of defect wasn't checked systematically, but donors' levels deeper than 0.1 eV were 0.4 eV from measured ones on average, and anion vacancies' 0.2 eV."}}, "run_times": {"this_property": ["Our DFT code, r²SCAN DFPT permittivity and Born charges with their ground state (12 atoms, 80 k-points, further k-points of its own for the field's response): 50 s on 16 vCPUs (AMD EPYC).", "Our DFT code, RPA@r²SCAN dielectric matrix at one q-point with its ground state (12 atoms, 2 k-points, 1,286 empty bands, 150 eV screening cutoff): 14 s on 16 vCPUs (AMD EPYC).", "Our DFT code, DD-RSH-CAM single point (12 atoms, 4×4×4 k-mesh): 1.9 min on 32 vCPUs (Intel Xeon).", "Our DFT code, DD-RSH-CAM's screened stand-in single point with band energies (12 atoms, 4×4×4 k-mesh, bands at 4 k-points): 5.3 min on 32 vCPUs (Intel Xeon).", "Our DFT code, r²SCAN single point (12 atoms, 36 k-points): 10 s on 4 vCPUs (AMD EPYC).", "Our DFT code, r²SCAN single point (12 atoms, 5×5×5 k-mesh): 8 s on 16 vCPUs (AMD EPYC).", "Our DFT code, r²SCAN single point with band energies, 2 runs (12 atoms, 80 k-points): 12 s (bands at 53 k-points) and 18 s (bands at 247 k-points) on 16 vCPUs (AMD EPYC).", "Our DFT code, r²SCAN single point with band energies (12 atoms, 4×4×4 k-mesh, bands at 4 k-points): 14 s on 4 vCPUs (AMD EPYC).", "Our DFT code, HSE06 single point with band energies (12 atoms, 4×4×4 k-mesh, bands at 4 k-points): 2.6 min on 32 vCPUs (Intel Xeon).", "Our DFT code, r²SCAN DFPT Γ-point phonons, permittivity and Born charges with their ground state (12 atoms, 80 k-points, further k-points of its own for the field's response): 73 s on 16 vCPUs (AMD EPYC).", "pydefect, finite-size charge corrections, 17 runs: 2 to 3 s each on 4 vCPUs, summing to 36 s.", "Its runs, timed or not, include those on the perfect crystal, and the semilocal search for the defect's structures."]}}